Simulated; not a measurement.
{"step": "SiH4* → SiH3* + H*", "covered_by": "(CH3)3CN*, 5 in the cell, or 2.9 a nm²", "face": "Mo(110)", "about": "Part of a network of reactions for the thermal atomic layer deposition of Mo on itself. The slab was cut from the crystal at rev-vdW-DF2's lattice (a = 3.149 Å), and is 6.7 Å thick, with its lowest 50% of atoms held. In rev-vdW-DF2's tests of this slab with Cl, CO and an adatom, a finer k-mesh than the energies' moved an energy of adsorption by up to 0.03 eV (1.5%), a wider cell (where the site was the same) by 0.02 eV (0.8%), and more held layers by 0.02 eV (0.9%), where the percentages are of those energies' mean size. ", "method": "Plane-wave PAW DFT in our DFT code. rev-vdW-DF2 made the structures and vibrations, from starts that learned potentials proposed, and r²SCAN+rVV10, optB88-vdW and RPBE are single points on those structures. optB88-vdW is close kin to rev-vdW-DF2, so their agreement shows little. RPBE has no dispersion, so it binds large fragments too weakly, to the slab and to each other. A star marks what is adsorbed. Energies are electronic, with no zero-point energy unless they say so. PET-MAD ran with D3 dispersion. The slab is Mo100, with its lowest 50 atoms held, in a cell of 1.75 nm² by 25 Å, with a dipole correction. Its k-mesh is 2×2 shifted for structures and 3×3 for energies, which are extrapolated from a Gaussian smearing of 0.2 eV. Each energy had a search for lower electronic states. rev-vdW-DF2's also tested for a magnet, and the other methods have spin only where it found one. In a bond or a structure the slab's atoms are marked (s) and the layer's (l), and z is from the slab's highest atom under the layer alone. Atoms count as bonded within 1.22 times the sum of their covalent radii plus 0.1 Å, and hollows of different stacking aren't told apart. Wavenumbers are with the slab held still, so by the reduced mass the stretch of a bond to one of its atoms is too low, by up to about half where that atom is much the lighter. The layer is held still too, so the stretch of a heavy atom's bond to one of its light atoms can be several times too low. The layer's copies are spectators, and whatever the equation names is added to them. Every structure has that same count, which stay whole on the slab but are arranged anew, and its energy is taken against the layer alone, as its own search arranged it, which needn't be the lowest way. What is added can squeeze the spectators into the rest of a small cell, which can cost more than on a wide face at this coverage. Only a metal atom that is added, bare or in a complex, may bond to spectators, and not if one of its ligands is their like. Any other bond to one counts as another species, and so as another step. Whether such a layer would form, or last at a process's temperature, isn't tested here. Each reactant and product is at its lowest found, in a cell of its own with the whole layer. But SiH4* was sought by landing the free molecule, so a lower form may lie behind a barrier. A path may pass through such a form, and the values still count from the given one.", "the_layer_alone_in_rev-vdW-DF2": {"copies_by_their_bonds": {"N to 3 Mo": 5}}, "search": "The learned potential PET-MAD began 18 scans and 40 guesses with the bonds half made, tried tops in 96 further arrangements of the spectators, and refined the lowest. DFT tried 4 of its lowest paths, and a lower one may exist. Moves between sites, of the spectators too, are taken to be faster than the step.", "known_errors": ["Against 15 barriers of small molecules on Ru, Rh, Ir and NiAl, derived from measurements (three are those of functionals that match molecular beams, one of them RPBE), the mean absolute error was 0.41 eV (46% of the mean size) in rev-vdW-DF2, 0.50 (55%) in r²SCAN+rVV10, 0.35 (39%) in optB88-vdW and 0.16 (18%) in RPBE. On average rev-vdW-DF2 put the 7 from the gas 0.56 eV (77%) too low, the 5 splittings on the surface 0.29 eV (31%) too low and the 3 recombinations 0.28 eV (22%) too high. In rev-vdW-DF2, 29 differences between them of over 0.2 eV (0.87 on average) were 58% off, and 86% had the right sign. So rev-vdW-DF2 missed our pass mark (0.2 eV and 25%, with differences under 50% off and 85% right in sign). RPBE met it. Trends between faces are barely tested. No measured case had a halogen, a precursor or a large ligand, or was on Mo or a silicide.", "That check is of clean faces. Among spectators only two values were checked, water's binding among O on Ru and CO's barrier to burning among O on Rh (with 0.44 of a layer, against the measured 0.5), and the mean absolute error was 0.18 eV (20% of the mean size) in rev-vdW-DF2, 0.33 (37%) in r²SCAN+rVV10, 0.18 (21%) in optB88-vdW and 0.27 (30%) in RPBE. These are too few for a pass.", "A lower arrangement may exist. A fragment that is no step's reactant has seldom had such a start.", "Of 161 random states and tops on covered faces, a search twice as long from another seed found one lower by over 0.1 eV for 29 (18%), by 1.12 eV at most, and only a higher one for 25. It found one for 1 of the 2 that had none.", "In 14 random cases with no spin in the narrower cells, VASP's r²SCAN+rVV10 gave the saddles' heights over their two ends within 0.008 eV of this program's on average (1.0% of their mean size), and 0.04 eV at worst."], "outcome": "The top is a saddle that was converged on DFT's forces, with a negative curvature along its mode. DFT relaxations from its two sides gave the structures before and after it. Those could stop at 0.05 eV/Å, so either may be a shelf and no true minimum.", "top_above_the_reactants_eV": {"covered": {"rev-vdW-DF2": 0.18, "r²SCAN+rVV10": 0.18, "optB88-vdW": 0.19, "RPBE": 0.22, "range": "0.04 eV, 21% of their mean size (0.01 eV without RPBE)"}, "clean": {"rev-vdW-DF2": 0.0, "r²SCAN+rVV10": 0.0, "optB88-vdW": 0.0, "RPBE": 0.0}}, "top_above_the_free_molecule_eV": {"covered": {"rev-vdW-DF2": -2.12, "r²SCAN+rVV10": -2.49, "optB88-vdW": -1.91, "RPBE": -0.93, "range": "1.56 eV, 84% of their mean size (0.58 eV without RPBE)", "signs": "agree"}, "clean": {"rev-vdW-DF2": -2.45, "r²SCAN+rVV10": -2.78, "optB88-vdW": -2.26, "RPBE": -1.83}}, "top_above_the_products_eV": {"covered": {"rev-vdW-DF2": 0.59, "r²SCAN+rVV10": 0.64, "optB88-vdW": 0.6, "RPBE": 0.72, "range": "0.13 eV, 20% of their mean size (0.05 eV without RPBE)"}, "clean": {"rev-vdW-DF2": 0.37, "r²SCAN+rVV10": 0.4, "optB88-vdW": 0.36, "RPBE": 0.36}}, "reaction_energy_eV": {"covered": {"rev-vdW-DF2": -0.41, "r²SCAN+rVV10": -0.45, "optB88-vdW": -0.4, "RPBE": -0.5, "range": "0.10 eV, 23% of their mean size (0.05 eV without RPBE)", "signs": "agree"}, "clean": {"rev-vdW-DF2": -0.37, "r²SCAN+rVV10": -0.39, "optB88-vdW": -0.36, "RPBE": -0.36}}, "rise_of_the_top_from_the_clean_face_eV": {"rev-vdW-DF2": 0.33, "r²SCAN+rVV10": 0.29, "optB88-vdW": 0.36, "RPBE": 0.89, "range": "0.60 eV, 128% of their mean size (0.07 eV without RPBE)", "signs": "agree"}, "entrance": "PET-MAD pressed the molecule through the layer onto the slab and lifted it off in several ways, and DFT relaxed only the highest point of the lowest one or two, with the height of its centre held and springs that keep its bonds from stretching far, which can raise it. A point whose layer then moved by over 0.8 Å is passed over, so the easiest way in may be lower. It lay 6.8 Å from the slab, and at -0.08 eV against the free molecule in rev-vdW-DF2. So no clear barrier over the gas was seen, but the potential may hide one further in.", "rates": {"about": "By transition-state theory, at kT/h over the highest in free energy of the top and the two sides, with no tunnelling, diffusion or count of equivalent paths. Where two fragments meet, a constant is per site, and is to be multiplied by both coverages. The adsorbate's atoms vibrate harmonically on a rigid slab, with imaginary modes and those under 50 cm⁻¹ raised to that, which understates the entropy of what is loosely bound. They leave out the layer's own vibrations and the entropy of its arrangements.", "°C": [200, 300, 400], "forward": {"rev-vdW-DF2_zero_point_change_to_the_top_eV": -0.05, "rev-vdW-DF2_prefactor_over_the_top_at_300_°C_per_s": "6.8e+12", "log10_rate_constant_per_s": {"rev-vdW-DF2": [11.4, 11.7, 11.9], "r²SCAN+rVV10": [11.3, 11.6, 11.8], "optB88-vdW": [11.2, 11.5, 11.7], "RPBE": [10.9, 11.3, 11.6], "range": [0.5, 0.4, 0.3], "range_without_RPBE": [0.2, 0.2, 0.2]}}, "backward": {"rev-vdW-DF2_zero_point_change_to_the_top_eV": 0.01, "rev-vdW-DF2_prefactor_over_the_top_at_300_°C_per_s": "4.3e+12", "log10_rate_constant_per_s": {"rev-vdW-DF2": [6.3, 7.4, 8.2], "r²SCAN+rVV10": [5.8, 7.0, 7.8], "optB88-vdW": [6.2, 7.3, 8.1], "RPBE": [4.8, 6.2, 7.2], "range": [1.5, 1.2, 1.0], "range_without_RPBE": [0.5, 0.4, 0.4]}}, "from_the_gas": {"about": "Of an ideal gas that is trapped at every collision, and then either leaves or takes this step, on 15 sites a nm². It assumes a free way to where the path begins, which may be a ready hole in the layer, so the real chance may be orders of magnitude lower.", "collisions_per_site_and_s_at_10_Pa": [14000.0, 13000.0, 12000.0], "log10_chance_per_collision_if_the_way_in_is_free": {"rev-vdW-DF2": [0.0, 0.0, 0.0], "r²SCAN+rVV10": [0.0, 0.0, 0.0], "optB88-vdW": [0.0, 0.0, 0.0], "RPBE": [0.0, 0.0, 0.0], "range": [0.0, 0.0, 0.0], "range_without_RPBE": [0.0, 0.0, 0.0]}}}, "in_rev-vdW-DF2": {"apart": {"SiH4*": "Si to 3 Mo; H to 1 Mo (×3)", "H*": "H to 3 Mo", "SiH3*": "Si to 3 Mo; H to 1 Mo (×2)"}, "along_the_path": {"before": {"eV_against_the_top_on_the_structures_mesh": -0.04, "parting_Si1–H3_Å": 1.72, "bonded": "Si to 3 Mo; H to 1 Mo (×3)"}, "top": {"eV_against_the_top_on_the_structures_mesh": 0.0, "parting_Si1–H3_Å": 1.98, "bonded": "Si to 3 Mo; H to 1 Mo (×3)"}, "after": {"eV_against_the_top_on_the_structures_mesh": -0.02, "parting_Si1–H3_Å": 2.32, "bonded": "Si to 3 Mo; H to 1 Mo (×2); H to 2 Mo"}}, "at_the_top": {"bonds_to_the_slab_Å": {"Si1–Mo(s)": [2.48, 2.53, 2.59], "H2–Mo(s)": [1.87], "H3–Mo(s)": [1.79], "H5–Mo(s)": [1.86]}, "own_bonds_Å": {"Si1–H2": 1.71, "Si1–H4": 1.5, "Si1–H5": 1.7}, "bader_charge_e": -0.78, "bader_charges_e": {"Si1": 1.32, "H2": -0.54, "H3": -0.37, "H4": -0.63, "H5": -0.55}, "work_function_eV": {"the_layer_alone": 3.5, "with_it": 3.48}, "wavenumbers_cm-1": "357i 199 223 342 411 528 581 594 656 1082 1133 1409 1457 1659 2089", "to_the_nearest_spectators_Å": ["H3–H(l) 2.26", "H2–H(l) 2.66", "Si1–H(l) 2.75"], "structure_Å": "Si1 0.00 0.00 1.78; H2 -1.44 0.92 1.79; H3 0.89 1.75 1.47; H4 0.16 0.07 3.27; H5 -0.69 -1.56 1.79; Mo(s) -0.51 -1.67 -0.05; Mo(s) -1.52 0.98 -0.08; Mo(s) 1.36 0.96 -0.07; H(l) 1.51 2.75 3.41; H(l) -3.19 2.47 3.06; H(l) 1.94 -1.41 3.13"}}, "notes": ["Some of the clean face's values are from a cell of another width.", "The clean face's top is no saddle."], "doubts": ["Some of these results are doubtful; see the notes after them."], "notes_on_the_results": {"doubts": ["On PET-MAD 33 of 56 starts of SiH4* broke up, so it may split where it reaches the slab, as most of those starts put it in a ready hole in the layer. Its state is only the lowest that stayed whole.", "In rev-vdW-DF2 1 of 2 starts of SiH4* on the clean face didn't stay as they were. The lowest of those became SiH3* + H*, 0.32 eV below the given state, which may be short-lived.", "On PET-MAD 29 of 32 starts of SiH4* on the clean face broke up, so it may split as it lands. Its state is only the lowest that stayed whole.", "In rev-vdW-DF2 2 of 3 starts of SiH3* didn't stay as they were. The lowest of those became SiH2* + H*, 0.51 eV below the given state, which may be short-lived."]}, "run_times": ["a search for a fragment's layers with the learned potential PET-MAD (226 atoms): 4,236 s on 16 vCPUs (AMD EPYC).", "anneals by molecular dynamics, and relaxations with a learned potential, and not DFT (170 atoms): 142 s on one shared H100.", "relaxations with a learned potential, and not DFT (170 atoms): 2 s on one shared H100.", "rev-vdW-DF2 relaxation of a slab in our DFT code, 4 runs (170 atoms): 277 to 563 s each on 16 vCPUs (AMD EPYC).", "a run of our DFT code that needed more memory, 2 runs (170 to 175 atoms): 297 to 448 s each on 16 vCPUs (AMD EPYC).", "rev-vdW-DF2 single point on a slab in our DFT code, with a search for lower electronic states, 2 runs (170 to 175 atoms): 303 to 428 s each on 32 vCPUs (AMD EPYC).", "a search for a fragment's poses with the learned potential PET-MAD (105 atoms): 408 s on 16 vCPUs (Intel Xeon).", "a search for a step's saddles with the learned potential PET-MAD, 2 runs (105 to 175 atoms): 1,335 to 5,363 s each on 16 vCPUs (Intel Xeon).", "a search for a fragment's poses among spectators with the learned potential PET-MAD (175 atoms): 1,665 s on 16 vCPUs (AMD EPYC).", "rev-vdW-DF2 search for a saddle and its ends in our DFT code, with the learned potential PET-MAD choosing the steps (175 atoms): 2,896 s on 16 vCPUs (Intel Xeon).", "r²SCAN+rVV10 single point on a slab in our DFT code, with a search for lower electronic states, 2 runs (170 to 175 atoms): 345 to 512 s each on 16 vCPUs (AMD EPYC).", "optB88-vdW single point on a slab in our DFT code, with a search for lower electronic states, 2 runs (170 to 175 atoms): 108 to 264 s each on 16 vCPUs (AMD EPYC, Intel Xeon).", "RPBE single point on a slab in our DFT code, with a search for lower electronic states, 2 runs (170 to 175 atoms): 95 to 348 s each on 16 vCPUs (AMD EPYC, Intel Xeon).", "rev-vdW-DF2 single point on a slab in our DFT code, with a search for lower electronic states (170 atoms): 82 s on 16 vCPUs (AMD EPYC).", "rev-vdW-DF2 force constants of an adsorbate by finite differences in our DFT code (175 atoms): 1,517 s on 16 vCPUs (AMD EPYC)."]}